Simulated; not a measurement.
{"material": "NiB on ZnO(0001)", "family": "contacts to zinc oxide and gallium oxide", "design": {"semiconductor": "ZnO", "face": "(0001)", "contact": "NiB"}, "name": "NiB on ZnO(0001)", "semiconductor": "ZnO", "semiconductor_face": "(0001)", "contact": "NiB", "contact_structure": "relaxed from COD 9008947", "contact_space_group": "Cmcm", "spin": "none, so any magnetic order is left out", "terminating_element": null, "segregated_element": null, "method": "Periodic cells of alternating semiconductor and contact, each with two interfaces and its own orientation of the contact, which takes the strain. The learned potential PET-MAD chose each cell's endings and arrangement. Our DFT code then relaxed all but the semiconductor's middle in r²SCAN (PAW, 480 eV). A barrier joins r²SCAN's Fermi level to the bulk's HSE06 band edges through the electrostatic potential in that middle, with spin–orbit coupling in the valence edge. It is the named face's, and the interface energy is the mean of that face's and the opposite one's. The interface energy is against the bulk semiconductor and the strained contact, whose strain energy is the learned potential's, at the chemical potentials given, which are in the middle of any range that is left free, and against the pure element for any added atoms. That with no reservoir has each cell at the potentials that favour it least, of those that the two crystals allow. A relaxation has settled once its forces are under 0.12 eV/Å and the next step promises under 0.03 eV, or once they are under 0.35 eV/Å and two steps have gained under 0.03 eV.", "check_against_measurements": {"summary": "This method failed its comparison with measurements on such contacts. Against published electron barriers of 28 contacts on ZnO and β-Ga₂O₃, it was 0.57 eV off (root mean square), and 0.28 eV too low on average. The difference between two contacts was 0.75 eV off, which is worse than the 0.25 eV of predicting none, as it makes barriers vary with the metal far more than measured ones do. Compounds and interface energies are unchecked. That comparison came before the search was made to favour stoichiometric faces, and a rerun of most of its cases was still worse than predicting none. The calculated gaps of ZnO and β-Ga₂O₃ are only 2.50 and 4.19 eV, against a measured 3.35 (as quoted in Allen's thesis, University of Canterbury, 2008) and 4.88 (as quoted by Mock et al., Physical Review B 96, 245205, 2017), so hole barriers are probably too low. So these values are this method's, and aren't known to be a real contact's.", "properties": {}}, "notes": ["on this polar face the barrier is rough, as the potential's slope in the semiconductor's middle is followed in a straight line to the face", "every interface is clean and at 0 K; the search lets the outer 3 to 4 Å of each crystal mix, which for a reactive metal can take up most or all of the contact, as that may be only 11 Å thick", "the search is short and can miss the lowest arrangement, and the barriers have no image lowering or band bending", "the k-mesh is shifted to leave out the zone's centre, so states at a band's very edge aren't sampled; a negative barrier means that the Fermi level lies in the band, and its size is rough", "VASP supplied the band edges' small steps from the k-mesh to the true extrema, and the spin–orbit shift", "in choosing the cells, any more or less O than a stoichiometric face has was priced at whichever end of the semiconductor's range of chemical potentials favours it least", "the search could add or remove outer atoms, so the element that meets the contact needn't be the one that usually ends this face"], "caution": "Some of these results are doubtful; see the notes after them.", "electron_barrier_eV": -0.55, "hole_barrier_eV": 3.05, "hse06_band_gap_eV": 2.5, "interface_energy_J_per_m2": 1.22, "interface_energy_with_no_reservoir_J_per_m2": 1.31, "values_are": "means over the cells", "cells_without_a_result": 0, "barrier_standard_error_eV": 0.63, "barrier_standard_error_is": "from these cells' scatter", "chemical_potentials_against_the_elements_eV": {"Zn": -1.64, "O": -1.64, "Ni": -0.25, "B": -0.25}, "cells": [{"contact_face": "(021)", "contact_strains_percent": [0.9, -1.6], "area_angstrom2": 54.5, "formula": "B37Ni40O53Zn53", "electron_barrier_eV": -1.18, "hole_barrier_eV": 3.68, "interface_energy_J_per_m2": 1.26, "rough_electron_barrier_at_the_opposite_face_eV": 0.45, "depth_of_the_deepest_atom_whose_bonding_differs_from_the_bulks_angstrom": 5.4, "k_mesh": [4, 4, 1], "largest_force_eV_per_angstrom": 0.091, "relaxation_settled": true, "thickest_mixed_layer_angstrom": 1.2, "contact_atoms": 77, "contact_atoms_over_3.6_angstrom_from_the_semiconductors": 45, "structure_from_the_learned_potential": {"lattice_angstrom": [[-6.478, 0.0, 0.0], [1.619, -8.415, 0.0], [1.071, -3.883, 35.387]], "species": ["Ni", "Ni", "Ni", "Ni", "B", "B", "B", "B", "B", "B", "B", "B", "Ni", "Ni", "Ni", "Ni", "Ni", "Ni", "Ni", "Ni", "B", "B", "B", "Zn", "O", "O", "O", "O", "O", "O", "Zn", "Zn", "Zn", "Zn", "Zn", "O", "O", "O", "O", "O", "O", "Zn", "Zn", "Zn", "Zn", "Zn", "Zn", "O", "O", "O", "O", "O", "O", "Zn", "Zn", "Zn", "Zn", "Zn", "Zn", "O", "O", "O", "O", "O", "O", "Zn", "Zn", "Zn", "Zn", "Zn", "Zn", "O", "O", "O", "O", "O", "O", "Zn", "Zn", "Zn", "Zn", "Zn", "Zn", "O", "O", "O", "O", "O", "O", "Zn", "Zn", "Zn", "Zn", "Zn", "Zn", "O", "O", "O", "O", "O", "O", "Zn", "Zn", "Zn", "Zn", "Zn", "Zn", "O", "O", "O", "O", "O", "Zn", "Zn", "Zn", "Zn", "Zn", "Zn", "O", "O", "O", "O", "B", "O", "Zn", "O", "Zn", "Zn", "Zn", "Zn", "B", "Ni", "Ni", "Ni", "Ni", "Ni", "Ni", "Ni", "Ni", "B", "B", "B", "B", "B", "B", "B", "B", "Ni", "Ni", "Ni", "Ni", "Ni", "Ni", "Ni", "Ni", "B", "B", "B", "B", "B", "B", "B", "B", "Ni", "Ni", "Ni", "Ni", "Ni", "Ni", "Ni", "Ni", "B", "B", "B", "B", "B", "B", "B", "B", "Ni", "Ni", "Ni", "Ni"], "cartesian_positions_angstrom": [[-0.112, -0.129, -15.462], [-2.59, -4.304, -15.418], [-4.598, -2.202, -15.374], [-0.534, -6.418, -15.384], [-5.048, -6.564, -14.576], [-4.557, -0.261, -14.538], [-2.603, -2.383, -14.468], [-0.553, -4.425, -14.409], [-3.795, -5.434, -13.974], [-1.383, -1.249, -13.882], [-1.685, -7.532, -13.907], [-5.782, -3.306, -13.678], [-1.876, -5.622, -13.472], [0.282, -7.79, -13.423], [-3.803, -3.572, -13.36], [-5.914, -1.295, -13.347], [-3.709, -7.318, -13.223], [-3.359, -1.072, -13.078], [0.82, -5.313, -13.037], [-1.269, -3.067, -13.005], [-3.456, -5.384, -12.216], [-4.901, -2.496, -12.127], [0.001, 0.026, -11.986], [-1.221, -6.857, -11.524], [0.136, -5.556, -11.013], [-1.57, -2.847, -10.928], [-3.432, -5.438, -10.864], [-4.928, -2.68, -10.77], [-0.038, 0.043, -10.634], [-1.59, -8.633, -10.939], [-0.116, -3.851, -10.144], [-3.16, -3.62, -10.139], [-1.702, -1.083, -10.106], [-4.741, -0.758, -9.98], [-4.969, -6.398, -9.986], [0.003, -3.749, -8.207], [-3.248, -3.719, -8.216], [-4.85, -6.536, -8.109], [-1.62, -0.96, -8.172], [-4.868, -0.931, -8.1], [-1.609, -6.548, -8.157], [-1.596, -8.347, -7.508], [-3.166, -5.624, -7.542], [-0.062, -5.63, -7.505], [-4.871, -2.827, -7.506], [-1.614, -2.824, -7.495], [-0.03, -0.001, -7.476], [-3.239, -5.598, -5.557], [-4.861, -2.806, -5.551], [0.003, -5.602, -5.534], [-1.62, -2.809, -5.547], [-1.617, -8.42, -5.534], [-0.006, 0.001, -5.527], [-4.852, -6.532, -4.907], [0.002, -3.743, -4.895], [-1.624, -6.542, -4.908], [-3.244, -3.745, -4.9], [-4.855, -0.935, -4.904], [-1.626, -0.938, -4.895], [-4.858, -6.545, -2.929], [0.0, -3.74, -2.929], [-1.619, -6.545, -2.929], [-3.239, -3.74, -2.929], [-4.858, -0.935, -2.929], [-1.619, -0.935, -2.929], [-3.239, -5.61, -2.296], [-4.858, -2.805, -2.296], [0.0, -5.61, -2.296], [-1.619, -2.805, -2.296], [-1.619, -8.415, -2.296], [0.0, 0.0, -2.296], [-3.239, -5.61, -0.316], [-4.858, -2.805, -0.316], [0.0, -5.61, -0.316], [-1.619, -2.805, -0.316], [-1.619, -8.415, -0.316], [0.0, 0.0, -0.316], [-4.858, -6.545, 0.316], [0.0, -3.74, 0.316], [-1.619, -6.545, 0.316], [-3.239, -3.74, 0.316], [-4.858, -0.935, 0.316], [-1.619, -0.935, 0.316], [-4.858, -6.545, 2.296], [0.0, -3.74, 2.296], [-1.619, -6.545, 2.296], [-3.239, -3.74, 2.296], [-4.858, -0.935, 2.296], [-1.619, -0.935, 2.296], [-3.239, -5.61, 2.929], [-4.858, -2.805, 2.929], [0.0, -5.61, 2.929], [-1.619, -2.805, 2.929], [-1.619, -8.415, 2.929], [0.0, 0.0, 2.929], [-3.262, -5.608, 4.947], [-4.869, -2.796, 4.958], [0.003, -5.62, 4.942], [-1.61, -2.797, 4.95], [-1.606, -8.418, 4.936], [-0.004, 0.012, 4.936], [-4.868, -6.56, 5.581], [-0.01, -3.761, 5.525], [-1.631, -6.55, 5.506], [-3.237, -3.732, 5.248], [-4.864, -0.9, 5.515], [-1.604, -0.924, 5.569], [-1.712, -6.491, 7.492], [0.046, -3.758, 7.518], [-4.834, -0.963, 7.509], [-1.588, -0.959, 7.56], [-4.829, -6.531, 7.602], [-4.832, -2.807, 8.007], [-0.03, -5.638, 8.05], [-3.266, -5.548, 8.23], [-1.597, -8.414, 8.044], [-6.442, -0.024, 8.242], [-1.459, -2.757, 8.345], [-3.258, -3.655, 8.632], [-1.629, -8.03, 9.988], [-0.398, -5.998, 10.0], [-6.244, -0.151, 10.141], [-1.567, -6.705, 10.247], [-1.018, -2.993, 10.224], [-2.941, -3.104, 10.846], [-2.753, -5.993, 10.595], [1.204, -7.002, 11.095], [-4.457, -0.624, 11.17], [-0.147, -4.429, 11.311], [-0.705, -1.449, 11.399], [-3.159, -5.854, 11.987], [-3.259, -3.952, 13.017], [-5.084, -5.593, 13.037], [-5.299, -1.759, 13.085], [-1.232, -5.937, 13.096], [0.757, -8.092, 13.147], [-2.728, -1.409, 13.095], [-3.078, -7.66, 13.244], [-0.65, -3.443, 13.373], [-1.169, -7.912, 13.775], [-0.803, -1.556, 13.803], [-5.2, -3.701, 13.782], [-3.158, -5.788, 13.814], [-3.935, -2.52, 14.374], [0.102, -6.72, 14.407], [-5.96, -0.409, 14.426], [-1.908, -4.599, 14.452], [-4.385, -6.857, 15.252], [0.144, -4.82, 15.259], [-3.951, -0.579, 15.243], [-1.977, -2.629, 15.268], [-3.825, -4.392, 15.411], [-1.799, -6.511, 15.453], [-5.854, -2.305, 15.432], [-1.401, -0.174, 15.483], [0.203, -6.653, 16.236], [-5.86, -0.335, 16.221], [-1.799, -4.539, 16.225], [-3.852, -2.435, 16.207], [-5.003, -5.486, 16.75], [-2.997, -7.581, 16.746], [-0.557, -3.377, 16.738], [-2.594, -1.266, 16.756], [-0.972, -7.708, 17.562], [-0.564, -1.407, 17.549], [-2.99, -5.617, 17.542], [-5.007, -3.514, 17.518], [-2.447, -3.145, 17.733], [-0.425, -5.246, 17.756], [-4.489, -1.024, 17.734], [-4.896, -7.349, 17.759], [-4.889, -5.402, 18.529], [-2.886, -7.48, 18.538], [-0.439, -3.28, 18.52], [-2.455, -1.167, 18.53], [-3.613, -4.227, 19.048], [-1.614, -6.315, 19.087], [-5.666, -2.106, 19.036], [0.406, -8.409, 19.12], [0.401, -6.462, 19.936], [-5.711, -0.125, 19.902], [-1.597, -4.371, 19.882], [-3.654, -2.271, 19.8]]}, "structure_relaxed_in_r2scan": {"lattice_angstrom": [[-6.478, 0.0, 0.0], [1.619, -8.415, 0.0], [1.056, -3.909, 35.373]], "species": ["Ni", "Ni", "Ni", "Ni", "B", "B", "B", "B", "B", "B", "B", "B", "Ni", "Ni", "Ni", "Ni", "Ni", "Ni", "Ni", "Ni", "B", "B", "B", "Zn", "O", "O", "O", "O", "O", "O", "Zn", "Zn", "Zn", "Zn", "Zn", "O", "O", "O", "O", "O", "O", "Zn", "Zn", "Zn", "Zn", "Zn", "Zn", "O", "O", "O", "O", "O", "O", "Zn", "Zn", "Zn", "Zn", "Zn", "Zn", "O", "O", "O", "O", "O", "O", "Zn", "Zn", "Zn", "Zn", "Zn", "Zn", "O", "O", "O", "O", "O", "O", "Zn", "Zn", "Zn", "Zn", "Zn", "Zn", "O", "O", "O", "O", "O", "O", "Zn", "Zn", "Zn", "Zn", "Zn", "Zn", "O", "O", "O", "O", "O", "O", "Zn", "Zn", "Zn", "Zn", "Zn", "Zn", "O", "O", "O", "O", "O", "Zn", "Zn", "Zn", "Zn", "Zn", "Zn", "O", "O", "O", "O", "B", "O", "Zn", "O", "Zn", "Zn", "Zn", "Zn", "B", "Ni", "Ni", "Ni", "Ni", "Ni", "Ni", "Ni", "Ni", "B", "B", "B", "B", "B", "B", "B", "B", "Ni", "Ni", "Ni", "Ni", "Ni", "Ni", "Ni", "Ni", "B", "B", "B", "B", "B", "B", "B", "B", "Ni", "Ni", "Ni", "Ni", "Ni", "Ni", "Ni", "Ni", "B", "B", "B", "B", "B", "B", "B", "B", "Ni", "Ni", "Ni", "Ni"], "cartesian_positions_angstrom": [[-0.118, -0.118, -15.455], [-2.596, -4.303, -15.417], [-4.604, -2.203, -15.363], [-0.536, -6.424, -15.384], [-5.052, -6.555, -14.58], [-4.556, -0.259, -14.536], [-2.586, -2.381, -14.475], [-0.545, -4.408, -14.405], [-3.794, -5.43, -13.999], [-1.378, -1.245, -13.881], [-1.696, -7.529, -13.915], [-5.778, -3.307, -13.672], [-1.873, -5.601, -13.471], [0.279, -7.773, -13.433], [-3.762, -3.581, -13.364], [-5.905, -1.28, -13.356], [-3.718, -7.304, -13.214], [-3.355, -1.072, -13.079], [0.866, -5.319, -13.012], [-1.268, -3.049, -12.995], [-3.453, -5.375, -12.217], [-4.917, -2.554, -12.172], [-0.032, 0.06, -12.013], [-1.227, -6.863, -11.554], [0.131, -5.57, -10.978], [-1.571, -2.848, -10.864], [-3.43, -5.442, -10.855], [-4.946, -2.692, -10.788], [-0.047, 0.029, -10.652], [-1.597, -8.61, -10.87], [-0.111, -3.862, -10.145], [-3.187, -3.614, -10.164], [-1.704, -1.075, -10.099], [-4.772, -0.794, -10.005], [-4.958, -6.414, -9.993], [0.004, -3.751, -8.183], [-3.255, -3.719, -8.209], [-4.847, -6.54, -8.1], [-1.617, -0.958, -8.146], [-4.872, -0.934, -8.099], [-1.611, -6.544, -8.097], [-1.602, -8.36, -7.524], [-3.175, -5.612, -7.546], [-0.05, -5.626, -7.51], [-4.871, -2.825, -7.511], [-1.618, -2.829, -7.512], [-0.024, -0.003, -7.479], [-3.241, -5.596, -5.543], [-4.861, -2.806, -5.542], [0.006, -5.602, -5.52], [-1.62, -2.811, -5.544], [-1.617, -8.423, -5.526], [-0.005, 0.0, -5.517], [-4.851, -6.532, -4.912], [0.0, -3.741, -4.904], [-1.623, -6.543, -4.922], [-3.242, -3.742, -4.906], [-4.854, -0.934, -4.91], [-1.626, -0.939, -4.904], [-4.858, -6.545, -2.929], [0.0, -3.74, -2.929], [-1.619, -6.545, -2.929], [-3.239, -3.74, -2.929], [-4.858, -0.935, -2.929], [-1.619, -0.935, -2.929], [-3.239, -5.61, -2.296], [-4.858, -2.805, -2.296], [0.0, -5.61, -2.296], [-1.619, -2.805, -2.296], [-1.619, -8.415, -2.296], [0.0, 0.0, -2.296], [-3.239, -5.61, -0.316], [-4.858, -2.805, -0.316], [0.0, -5.61, -0.316], [-1.619, -2.805, -0.316], [-1.619, -8.415, -0.316], [0.0, 0.0, -0.316], [-4.858, -6.545, 0.316], [0.0, -3.74, 0.316], [-1.619, -6.545, 0.316], [-3.239, -3.74, 0.316], [-4.858, -0.935, 0.316], [-1.619, -0.935, 0.316], [-4.858, -6.545, 2.296], [0.0, -3.74, 2.296], [-1.619, -6.545, 2.296], [-3.239, -3.74, 2.296], [-4.858, -0.935, 2.296], [-1.619, -0.935, 2.296], [-3.239, -5.61, 2.929], [-4.858, -2.805, 2.929], [0.0, -5.61, 2.929], [-1.619, -2.805, 2.929], [-1.619, -8.415, 2.929], [0.0, 0.0, 2.929], [-3.264, -5.609, 4.931], [-4.863, -2.799, 4.942], [0.004, -5.622, 4.928], [-1.612, -2.8, 4.933], [-1.603, -8.42, 4.925], [-0.002, 0.01, 4.922], [-4.868, -6.56, 5.59], [-0.008, -3.76, 5.536], [-1.631, -6.545, 5.508], [-3.234, -3.734, 5.331], [-4.862, -0.905, 5.522], [-1.601, -0.93, 5.573], [-1.719, -6.483, 7.492], [0.03, -3.752, 7.527], [-4.844, -0.947, 7.513], [-1.589, -0.953, 7.56], [-4.841, -6.532, 7.609], [-4.851, -2.791, 8.035], [-0.038, -5.628, 8.064], [-3.278, -5.523, 8.186], [-1.6, -8.41, 8.041], [-6.449, -0.021, 8.262], [-1.484, -2.76, 8.347], [-3.278, -3.652, 8.658], [-1.626, -8.019, 9.98], [-0.39, -5.988, 10.028], [-6.238, -0.13, 10.168], [-1.566, -6.699, 10.25], [-1.04, -2.971, 10.239], [-2.993, -3.049, 10.825], [-2.747, -5.99, 10.606], [1.21, -6.987, 11.112], [-4.433, -0.62, 11.176], [-0.186, -4.409, 11.323], [-0.721, -1.439, 11.419], [-3.168, -5.85, 11.989], [-3.282, -3.945, 12.996], [-5.094, -5.591, 13.074], [-5.279, -1.77, 13.082], [-1.226, -5.967, 13.097], [0.77, -8.091, 13.146], [-2.723, -1.399, 13.143], [-3.06, -7.659, 13.246], [-0.629, -3.455, 13.389], [-1.151, -7.908, 13.782], [-0.784, -1.554, 13.78], [-5.176, -3.698, 13.806], [-3.146, -5.777, 13.802], [-3.911, -2.523, 14.397], [0.119, -6.718, 14.422], [-5.935, -0.414, 14.429], [-1.91, -4.593, 14.439], [-4.367, -6.859, 15.249], [0.162, -4.81, 15.274], [-3.946, -0.572, 15.24], [-1.941, -2.637, 15.268], [-3.824, -4.399, 15.414], [-1.804, -6.512, 15.454], [-5.856, -2.308, 15.437], [-1.404, -0.195, 15.457], [0.213, -6.654, 16.233], [-5.849, -0.334, 16.217], [-1.792, -4.532, 16.213], [-3.834, -2.432, 16.205], [-5.004, -5.495, 16.754], [-2.994, -7.592, 16.748], [-0.554, -3.383, 16.738], [-2.589, -1.278, 16.751], [-0.959, -7.722, 17.544], [-0.555, -1.408, 17.535], [-2.982, -5.624, 17.524], [-4.997, -3.518, 17.52], [-2.457, -3.161, 17.741], [-0.443, -5.264, 17.743], [-4.489, -1.039, 17.749], [-4.902, -7.36, 17.759], [-4.882, -5.409, 18.526], [-2.881, -7.489, 18.534], [-0.437, -3.289, 18.514], [-2.448, -1.176, 18.528], [-3.621, -4.251, 19.054], [-1.623, -6.334, 19.09], [-5.674, -2.122, 19.034], [0.401, -8.433, 19.128], [0.396, -6.468, 19.906], [-5.71, -0.13, 19.896], [-1.595, -4.387, 19.867], [-3.641, -2.279, 19.816]]}}, {"contact_face": "(021)", "contact_strains_percent": [3.3, -3.9], "area_angstrom2": 54.5, "formula": "B38Ni40O54Zn54", "electron_barrier_eV": 0.08, "hole_barrier_eV": 2.42, "interface_energy_J_per_m2": 1.18, "rough_electron_barrier_at_the_opposite_face_eV": -0.17, "k_mesh": [6, 4, 1], "largest_force_eV_per_angstrom": 0.084, "relaxation_settled": true, "thickest_mixed_layer_angstrom": 0.1, "contact_atoms": 78, "contact_atoms_over_3.6_angstrom_from_the_semiconductors": 45, "structure_from_the_learned_potential": {"lattice_angstrom": [[0.0, 5.61, 0.0], [-9.716, 0.0, 0.0], [-0.121, 2.653, 35.495]], "species": ["Ni", "Ni", "Ni", "Ni", "Ni", "Ni", "Ni", "Ni", "B", "B", "B", "B", "B", "B", "B", "B", "Ni", "Ni", "Ni", "Ni", "Ni", "Ni", "Ni", "Ni", "B", "B", "B", "O", "O", "O", "O", "O", "O", "Zn", "Zn", "Zn", "Zn", "Zn", "Zn", "O", "O", "O", "O", "O", "O", "Zn", "Zn", "Zn", "Zn", "Zn", "Zn", "O", "O", "O", "O", "O", "O", "Zn", "Zn", "Zn", "Zn", "Zn", "Zn", "O", "O", "O", "O", "O", "O", "Zn", "Zn", "Zn", "Zn", "Zn", "Zn", "O", "O", "O", "O", "O", "O", "Zn", "Zn", "Zn", "Zn", "Zn", "Zn", "O", "O", "O", "O", "O", "O", "Zn", "Zn", "Zn", "Zn", "Zn", "Zn", "O", "O", "O", "O", "O", "O", "Zn", "Zn", "Zn", "Zn", "Zn", "Zn", "O", "O", "O", "O", "O", "O", "Zn", "Zn", "Zn", "Zn", "Zn", "Zn", "O", "O", "O", "O", "O", "Zn", "Zn", "O", "Zn", "Zn", "Zn", "Zn", "B", "B", "B", "Ni", "Ni", "Ni", "Ni", "Ni", "Ni", "Ni", "Ni", "B", "B", "B", "B", "B", "B", "B", "B", "Ni", "Ni", "Ni", "Ni", "Ni", "Ni", "Ni", "Ni", "B", "B", "B", "B", "B", "B", "B", "B", "Ni", "Ni", "Ni", "Ni", "Ni", "Ni", "Ni", "Ni", "B", "B", "B", "B", "B", "B", "B", "B"], "cartesian_positions_angstrom": [[-7.088, 2.814, -15.545], [-2.233, 1.438, -15.501], [-2.231, 4.193, -15.503], [-7.158, 0.008, -15.479], [-4.422, 2.815, -15.43], [-9.285, 4.17, -15.376], [-9.284, 1.459, -15.374], [-4.399, 0.009, -15.377], [-0.977, 0.013, -14.566], [-5.831, 1.352, -14.51], [-5.831, 4.273, -14.509], [-0.917, 2.815, -14.383], [-2.79, 0.009, -13.933], [-2.649, 2.814, -13.913], [-7.592, 1.43, -13.888], [-7.59, 4.19, -13.89], [-8.925, 0.002, -13.442], [-4.051, 1.488, -13.336], [-4.057, 4.135, -13.335], [-6.206, 2.807, -13.222], [-8.869, 2.811, -13.207], [-6.332, 0.004, -13.052], [-1.434, 4.352, -13.055], [-1.424, 1.278, -13.054], [-3.125, 5.612, -12.182], [-4.649, 2.803, -11.956], [-0.245, 5.619, -11.875], [-6.458, 0.017, -10.938], [-8.135, 2.83, -10.937], [-3.226, 5.604, -10.774], [-1.615, 2.767, -10.766], [-4.764, 2.81, -10.606], [-0.044, 0.009, -10.545], [-6.634, 1.827, -10.259], [-7.96, 4.61, -10.233], [-4.959, 4.789, -10.1], [-9.677, 2.05, -10.115], [-1.686, 4.504, -10.014], [-3.075, 1.847, -9.997], [-6.485, 1.874, -8.276], [-8.074, 4.679, -8.251], [-4.857, 4.684, -8.18], [-9.704, 1.883, -8.158], [-1.633, 4.667, -8.102], [-3.24, 1.847, -8.089], [-9.68, 5.611, -7.542], [-4.897, 2.796, -7.534], [-8.073, 2.824, -7.53], [-6.498, 0.03, -7.528], [-1.597, 2.781, -7.443], [-3.256, 5.585, -7.436], [-6.481, 0.008, -5.575], [-8.089, 2.811, -5.572], [-3.245, -0.003, -5.502], [-4.87, 2.808, -5.573], [0.011, 0.001, -5.574], [-1.615, 2.804, -5.506], [-8.096, 4.675, -4.896], [0.018, 1.863, -4.894], [-4.877, 4.668, -4.889], [-6.48, 1.871, -4.892], [-1.602, 4.685, -4.887], [-3.255, 1.881, -4.887], [-8.097, 4.675, -2.929], [0.0, 1.87, -2.929], [-4.858, 4.675, -2.929], [-6.478, 1.87, -2.929], [-1.619, 4.675, -2.929], [-3.239, 1.87, -2.929], [-6.478, 0.0, -2.296], [-8.097, 2.805, -2.296], [-3.239, 0.0, -2.296], [-4.858, 2.805, -2.296], [0.0, 0.0, -2.296], [-1.619, 2.805, -2.296], [-6.478, 0.0, -0.316], [-8.097, 2.805, -0.316], [-3.239, 0.0, -0.316], [-4.858, 2.805, -0.316], [0.0, 0.0, -0.316], [-1.619, 2.805, -0.316], [-8.097, 4.675, 0.316], [0.0, 1.87, 0.316], [-4.858, 4.675, 0.316], [-6.478, 1.87, 0.316], [-1.619, 4.675, 0.316], [-3.239, 1.87, 0.316], [-8.097, 4.675, 2.296], [0.0, 1.87, 2.296], [-4.858, 4.675, 2.296], [-6.478, 1.87, 2.296], [-1.619, 4.675, 2.296], [-3.239, 1.87, 2.296], [-6.478, 0.0, 2.929], [-8.097, 2.805, 2.929], [-3.239, 0.0, 2.929], [-4.858, 2.805, 2.929], [0.0, 0.0, 2.929], [-1.619, 2.805, 2.929], [-6.475, -0.006, 4.913], [-8.092, 2.813, 4.92], [-3.242, -0.012, 4.915], [-4.86, 2.802, 4.932], [-0.01, -0.0, 4.912], [-1.631, 2.813, 4.919], [-8.103, 4.688, 5.52], [-0.006, 1.873, 5.495], [-4.861, 4.68, 5.525], [-6.486, 1.854, 5.51], [-1.623, 4.679, 5.542], [-3.234, 1.849, 5.507], [-0.006, 1.889, 7.479], [-8.108, 4.724, 7.509], [-3.255, 1.822, 7.518], [-4.865, 4.648, 7.535], [-1.619, 4.697, 7.541], [-6.467, 1.839, 7.523], [-4.853, 2.78, 7.941], [-0.007, 0.036, 8.097], [-8.095, 2.831, 8.026], [-1.639, 2.804, 8.074], [-6.475, 5.583, 8.194], [-3.256, 5.58, 8.208], [-8.026, 2.887, 9.964], [-1.704, 2.697, 10.009], [-6.434, 5.605, 10.153], [-3.331, 5.471, 10.154], [-9.712, 0.387, 10.144], [-6.858, 1.734, 10.943], [-9.676, 2.369, 10.876], [-4.872, 2.617, 10.78], [-2.562, 1.356, 11.152], [-7.627, 4.416, 11.155], [-2.322, 4.127, 11.173], [-4.884, 5.275, 11.364], [-0.09, 5.344, 11.278], [-4.721, 2.649, 12.102], [-9.657, 4.086, 12.284], [-1.358, 5.523, 13.034], [-1.395, 2.658, 13.114], [-6.231, 1.27, 13.196], [-6.23, 4.036, 13.163], [-8.499, 2.66, 13.261], [-8.493, 5.52, 13.265], [-3.666, 4.054, 13.311], [-3.662, 1.262, 13.334], [-4.979, 5.458, 13.948], [-0.109, 1.289, 13.961], [-4.973, 2.655, 13.969], [-0.127, 4.069, 14.029], [-1.918, 1.264, 14.512], [-6.775, 5.461, 14.531], [-6.794, 2.664, 14.539], [-1.93, 4.073, 14.524], [-8.186, 1.262, 15.353], [-8.188, 4.076, 15.379], [-3.326, 5.463, 15.382], [-3.33, 2.672, 15.406], [-0.652, 5.479, 15.517], [-5.508, 4.068, 15.556], [-0.65, 2.665, 15.543], [-5.501, 1.256, 15.562], [-2.075, 4.07, 16.339], [-2.077, 1.262, 16.328], [-6.935, 5.469, 16.338], [-6.937, 2.663, 16.338], [-3.843, 4.069, 16.874], [-3.839, 1.259, 16.872], [-8.703, 5.472, 16.861], [-8.705, 2.661, 16.863], [-0.424, 4.074, 17.657], [-0.424, 1.257, 17.653], [-5.296, 5.468, 17.665], [-5.284, 2.663, 17.667], [-7.457, 4.056, 17.856], [-7.455, 1.27, 17.849], [-2.583, 5.47, 17.852], [-2.583, 2.665, 17.86], [-4.025, 4.065, 18.64], [-4.025, 1.261, 18.64], [-8.884, 5.469, 18.635], [-8.895, 2.663, 18.648], [-5.809, 4.048, 19.18], [-5.808, 1.275, 19.18], [-0.952, 5.467, 19.196], [-0.928, 2.663, 19.169]]}, "structure_relaxed_in_r2scan": {"lattice_angstrom": [[0.0, 5.61, 0.0], [-9.716, 0.0, 0.0], [-0.126, 2.649, 35.518]], "species": ["Ni", "Ni", "Ni", "Ni", "Ni", "Ni", "Ni", "Ni", "B", "B", "B", "B", "B", "B", "B", "B", "Ni", "Ni", "Ni", "Ni", "Ni", "Ni", "Ni", "Ni", "B", "B", "B", "O", "O", "O", "O", "O", "O", "Zn", "Zn", "Zn", "Zn", "Zn", "Zn", "O", "O", "O", "O", "O", "O", "Zn", "Zn", "Zn", "Zn", "Zn", "Zn", "O", "O", "O", "O", "O", "O", "Zn", "Zn", "Zn", "Zn", "Zn", "Zn", "O", "O", "O", "O", "O", "O", "Zn", "Zn", "Zn", "Zn", "Zn", "Zn", "O", "O", "O", "O", "O", "O", "Zn", "Zn", "Zn", "Zn", "Zn", "Zn", "O", "O", "O", "O", "O", "O", "Zn", "Zn", "Zn", "Zn", "Zn", "Zn", "O", "O", "O", "O", "O", "O", "Zn", "Zn", "Zn", "Zn", "Zn", "Zn", "O", "O", "O", "O", "O", "O", "Zn", "Zn", "Zn", "Zn", "Zn", "Zn", "O", "O", "O", "O", "O", "Zn", "Zn", "O", "Zn", "Zn", "Zn", "Zn", "B", "B", "B", "Ni", "Ni", "Ni", "Ni", "Ni", "Ni", "Ni", "Ni", "B", "B", "B", "B", "B", "B", "B", "B", "Ni", "Ni", "Ni", "Ni", "Ni", "Ni", "Ni", "Ni", "B", "B", "B", "B", "B", "B", "B", "B", "Ni", "Ni", "Ni", "Ni", "Ni", "Ni", "Ni", "Ni", "B", "B", "B", "B", "B", "B", "B", "B"], "cartesian_positions_angstrom": [[-7.093, 2.809, -15.587], [-2.24, 1.457, -15.504], [-2.238, 4.176, -15.51], [-7.117, 0.008, -15.536], [-4.437, 2.816, -15.429], [-9.264, 4.194, -15.419], [-9.265, 1.432, -15.427], [-4.405, 0.01, -15.405], [-0.985, 0.013, -14.607], [-5.816, 1.327, -14.531], [-5.821, 4.297, -14.53], [-0.903, 2.817, -14.398], [-2.8, 0.009, -13.982], [-2.629, 2.817, -13.886], [-7.581, 1.424, -13.937], [-7.58, 4.204, -13.935], [-8.937, 0.011, -13.476], [-4.051, 1.475, -13.341], [-4.064, 4.153, -13.339], [-6.178, 2.807, -13.287], [-8.868, 2.812, -13.3], [-6.369, 0.014, -13.025], [-1.457, 4.376, -13.066], [-1.452, 1.26, -13.066], [-3.189, 5.611, -12.206], [-4.692, 2.803, -12.0], [-0.24, 5.621, -11.915], [-6.456, 0.014, -10.874], [-8.12, 2.827, -10.81], [-3.225, 5.599, -10.778], [-1.612, 2.77, -10.656], [-4.771, 2.804, -10.631], [-0.048, 0.009, -10.575], [-6.612, 1.825, -10.247], [-7.968, 4.623, -10.222], [-4.943, 4.766, -10.114], [-9.674, 2.034, -10.09], [-1.682, 4.533, -10.015], [-3.106, 1.839, -10.016], [-6.471, 1.871, -8.228], [-8.081, 4.683, -8.206], [-4.85, 4.679, -8.167], [-9.702, 1.872, -8.107], [-1.632, 4.676, -8.08], [-3.244, 1.846, -8.079], [-9.683, 5.605, -7.525], [-4.887, 2.8, -7.531], [-8.067, 2.821, -7.54], [-6.489, 0.023, -7.538], [-1.603, 2.784, -7.468], [-3.255, 5.591, -7.444], [-6.477, 0.003, -5.56], [-8.085, 2.808, -5.554], [-3.245, -0.006, -5.491], [-4.866, 2.806, -5.552], [0.011, -0.004, -5.541], [-1.616, 2.8, -5.504], [-8.09, 4.672, -4.908], [0.018, 1.866, -4.909], [-4.874, 4.668, -4.9], [-6.478, 1.867, -4.906], [-1.605, 4.677, -4.9], [-3.248, 1.878, -4.9], [-8.097, 4.675, -2.929], [0.0, 1.87, -2.929], [-4.858, 4.675, -2.929], [-6.478, 1.87, -2.929], [-1.619, 4.675, -2.929], [-3.239, 1.87, -2.929], [-6.478, 0.0, -2.296], [-8.097, 2.805, -2.296], [-3.239, 0.0, -2.296], [-4.858, 2.805, -2.296], [0.0, 0.0, -2.296], [-1.619, 2.805, -2.296], [-6.478, 0.0, -0.316], [-8.097, 2.805, -0.316], [-3.239, 0.0, -0.316], [-4.858, 2.805, -0.316], [0.0, 0.0, -0.316], [-1.619, 2.805, -0.316], [-8.097, 4.675, 0.316], [0.0, 1.87, 0.316], [-4.858, 4.675, 0.316], [-6.478, 1.87, 0.316], [-1.619, 4.675, 0.316], [-3.239, 1.87, 0.316], [-8.097, 4.675, 2.296], [0.0, 1.87, 2.296], [-4.858, 4.675, 2.296], [-6.478, 1.87, 2.296], [-1.619, 4.675, 2.296], [-3.239, 1.87, 2.296], [-6.478, 0.0, 2.929], [-8.097, 2.805, 2.929], [-3.239, 0.0, 2.929], [-4.858, 2.805, 2.929], [0.0, 0.0, 2.929], [-1.619, 2.805, 2.929], [-6.458, -0.0, 4.909], [-8.077, 2.804, 4.914], [-3.254, -0.008, 4.916], [-4.857, 2.806, 4.902], [-0.01, -0.006, 4.894], [-1.643, 2.806, 4.913], [-8.091, 4.694, 5.518], [-0.005, 1.872, 5.496], [-4.86, 4.655, 5.589], [-6.45, 1.862, 5.566], [-1.629, 4.683, 5.551], [-3.262, 1.858, 5.564], [-0.004, 1.889, 7.461], [-8.104, 4.739, 7.487], [-3.293, 1.84, 7.548], [-4.869, 4.601, 7.576], [-1.614, 4.706, 7.533], [-6.417, 1.859, 7.552], [-4.844, 2.777, 8.297], [0.002, 0.04, 8.132], [-8.078, 2.833, 8.005], [-1.644, 2.803, 8.072], [-6.468, 5.589, 8.214], [-3.266, 5.583, 8.218], [-8.024, 2.93, 9.922], [-1.716, 2.69, 9.992], [-6.46, 5.646, 10.155], [-3.342, 5.469, 10.149], [-9.679, 0.404, 10.129], [-6.876, 1.793, 10.94], [-9.668, 2.399, 10.864], [-4.874, 2.637, 10.589], [-2.484, 1.308, 11.155], [-7.646, 4.447, 11.154], [-2.358, 4.099, 11.169], [-4.895, 5.346, 11.379], [-0.157, 5.351, 11.266], [-4.711, 2.683, 11.95], [-9.649, 4.085, 12.265], [-1.317, 5.533, 12.966], [-1.358, 2.642, 13.083], [-6.197, 1.262, 13.122], [-6.203, 4.021, 13.089], [-8.482, 2.647, 13.232], [-8.482, 5.518, 13.283], [-3.656, 4.012, 13.254], [-3.657, 1.307, 13.267], [-4.967, 5.456, 13.902], [-0.098, 1.285, 13.957], [-4.981, 2.651, 13.929], [-0.14, 4.07, 13.991], [-1.921, 1.248, 14.483], [-6.759, 5.456, 14.486], [-6.779, 2.653, 14.492], [-1.913, 4.071, 14.494], [-8.188, 1.267, 15.351], [-8.208, 4.046, 15.384], [-3.315, 5.453, 15.324], [-3.323, 2.665, 15.381], [-0.656, 5.484, 15.494], [-5.496, 4.064, 15.484], [-0.664, 2.644, 15.529], [-5.496, 1.249, 15.498], [-2.09, 4.064, 16.32], [-2.104, 1.253, 16.309], [-6.943, 5.456, 16.289], [-6.93, 2.658, 16.308], [-3.842, 4.07, 16.853], [-3.844, 1.246, 16.848], [-8.704, 5.472, 16.838], [-8.704, 2.651, 16.853], [-0.439, 4.064, 17.656], [-0.431, 1.256, 17.645], [-5.311, 5.457, 17.635], [-5.287, 2.663, 17.625], [-7.462, 4.059, 17.818], [-7.459, 1.258, 17.823], [-2.59, 5.467, 17.845], [-2.6, 2.657, 17.856], [-4.037, 4.075, 18.627], [-4.044, 1.243, 18.623], [-8.903, 5.465, 18.62], [-8.897, 2.658, 18.639], [-5.797, 4.047, 19.16], [-5.797, 1.27, 19.159], [-0.945, 5.465, 19.214], [-0.939, 2.656, 19.158]]}}], "notes_on_the_results": {"notes": ["at electron barriers under 0.37 eV the Fermi level is inside r²SCAN's own conduction band, whose electrons may hold the barrier up", "the search could add or remove atoms at the chemical potentials given, as if from a reservoir, and the interface energy includes what that gained; had the two crystals been their only source, with pure elements left over, the same cells would give 1.31 J/m², or less if those elements reacted in turn"]}, "run_times": ["structure search with the learned potential PET-MAD, 8 runs (165 to 237 atoms): 784 to 1,442 s each on 16 vCPUs (AMD EPYC).", "r²SCAN relaxation in our DFT code, 2 runs (183 to 186 atoms): 142 to 219 s each on 16 vCPUs (AMD EPYC).", "r²SCAN single point in our DFT code (183 atoms): 890 s on 16 vCPUs (AMD EPYC).", "r²SCAN single point in our DFT code (186 atoms): 403 s on 16 vCPUs (AMD EPYC)."]}